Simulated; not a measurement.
{"series": "The coherent twin boundary on (1 0 -1 1) in hcp crystals", "what_changes": "the crystal", "about": "These values are gathered from the members' own records, and the series may have further members that aren't given here. A pair of members is compared in the methods that have both. The methods disagree on it if two put it in opposite orders, each by more than any stated margin, and it's otherwise too close to tell if one is within that margin. Signs are counted likewise. A percentage is null where the mean size is within the margin. Agreement between methods doesn't show that they're right.", "quantities": [{"quantity": "the fault's energy, in mJ/m²", "methods_and_checks": [{"for": ["Be", "Mg", "Sc", "Ti", "Zn", "Y", "Zr", "Ru", "Cd", "Hf", "Re", "Os"], "about": "r²SCAN relaxed a member in our DFT code, with plane waves and PAW, and any other functional is a single point on that structure, scaled to its own volume but for HSE06 and TASK. Boundaries of this sort haven't been checked against measurements."}, {"for": ["Co"], "about": "Boundaries of this sort haven't been checked against measurements."}], "members": [{"member": "Be", "r2SCAN": 460.0, "PBEsol": 450.0, "RPBE": 422.0, "LDA": 475.0, "r2SCAN in VASP": 461.0}, {"member": "Mg", "r2SCAN": 97.9, "PBEsol": 88.0, "RPBE": 81.8, "LDA": 90.5}, {"member": "Sc", "r2SCAN": 88.1, "PBEsol": 89.0, "RPBE": 94.3, "LDA": 78.6}, {"member": "Ti", "r2SCAN": 133.0, "PBEsol": 123.0, "RPBE": 132.0, "LDA": 110.0}, {"member": "Co"}, {"member": "Zn", "r2SCAN": 198.0, "PBEsol": 218.0, "RPBE": 159.0, "LDA": 221.0}, {"member": "Y", "r2SCAN": 58.2, "PBEsol": 55.7, "RPBE": 67.9, "LDA": 45.2}, {"member": "Zr", "r2SCAN": 109.0, "PBEsol": 101.0, "RPBE": 111.0, "LDA": 92.8}, {"member": "Ru", "r2SCAN": 589.0, "PBEsol": 617.0, "RPBE": 533.0, "LDA": 640.0}, {"member": "Cd", "note": "Bonds far from the fault changed by up to 0.08 Å (3%), so the crystal is soft or unstable, and the energy depends on the cell's height.", "r2SCAN": 117.0, "PBEsol": 121.0, "RPBE": 68.1, "LDA": 122.0}, {"member": "Hf", "r2SCAN": 176.0, "PBEsol": 165.0, "RPBE": 169.0, "LDA": 155.0}, {"member": "Re", "r2SCAN": 362.0, "PBEsol": 405.0, "RPBE": 357.0, "LDA": 413.0}, {"member": "Os", "r2SCAN": 785.0, "PBEsol": 802.0, "RPBE": 715.0, "LDA": 820.0}]}]}